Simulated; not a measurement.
{"formula": "Sc3O3(PO4)", "space_group": "R3m", "property": "effective masses", "method": {"name": "r²SCAN without spin–orbit coupling or phonons, as the bare bands' conductivity masses, averaged over each edge's carriers at 300 K", "program": "The DFT code and BoltzTraP2 26.3.1"}, "notes": ["A carrier's mass is the harmonic mean over directions.", "The distance to the next band is the least at one k-point, among the states within 0.1 eV of the edge.", "Coordinates of k are in the reciprocal axes of the conventional cell.", "The remaining notes are on the crystal's structure and ground state.", "The gap in r²SCAN is typically 20 to 30% too narrow, by our tests."], "caution": "Some of these results are doubtful; see the notes after them.", "structure": {"cell": {"a": 8.317, "c": 7.214}, "sites": [["Sc", "9b", 0.1317, 0.8683, 0], ["P", "3a", 0, 0, 0.5974], ["O", "3a", 0, 0, 0.8158], ["O", "9b", 0.2079, 0.7921, 0.7694], ["O", "9b", 0.2321, 0.7679, 0.1987]], "relaxed_in": "r²SCAN", "starting_structure": "a calculated one from the Open Quantum Materials Database"}, "values": {"electron_mass_mₑ": 4.3, "electron_masses_by_direction_mₑ": {"in the ab plane": 3.6, "along c": 6.7}, "electron_density_of_states_mass_mₑ": 9.0, "effective_density_of_conduction_states_at_300_K_per_cm3": 6.8e+20, "conduction_bottom_at": "zone-boundary point k = (0, 1, 0.5)", "distance_to_the_next_conduction_band_eV": 0.25, "hole_mass_mₑ": 3.3, "hole_masses_by_direction_mₑ": {"in the ab plane": 3.8, "along c": 2.6}, "hole_density_of_states_mass_mₑ": 9.1, "effective_density_of_valence_states_at_300_K_per_cm3": 6.9e+20, "valence_top_at": "zone-boundary point k = (0.5, 0, 0.5)", "distance_to_the_next_valence_band_eV": 0.0}, "ground_state": {"method": "r²SCAN", "program": "dft", "energy_above_hull_meV_per_atom": 79, "magnetic_order": "none"}, "notes_on_the_results": {"on_the_method": {"known_error": "We have no test on bands as narrow as its electrons' and holes', whose masses depend strongly on the functional, and whose real carriers often hop as small polarons."}}, "run_times": {"this_property": ["r²SCAN single point with band energies, 2 runs (11 atoms, 80 k-points): 7 s (bands at 2 k-points) and 11 s (bands at 52 k-points) on 4 vCPUs (AMD EPYC).", "r²SCAN single point with band energies, 4 runs (11 atoms, 80 k-points): from 9 s (bands at 192 k-points) to 18 s (bands at 320 k-points) on 16 vCPUs (AMD EPYC), summing to 57 s.", "BoltzTraP2, band interpolation and Boltzmann transport (11 atoms, 6 bands, 487 irreducible k-points): 10 s on 4 vCPUs (Intel Xeon).", "Together these used 17 vCPU-minutes."]}}